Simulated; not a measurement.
{"material": "amorphous B₀.₅Si₀.₅O₁.₅N₀.₁₇ on GaN", "family": "amorphous insulators on GaN and silicon carbide", "design": {"channel": "GaN", "host": "Si", "guest": "B", "share": 0.5, "nitrogen": 0.1}, "what": "one periodic stack of amorphous B₀.₅Si₀.₅O₁.₅N₀.₁₇ and GaN(0001), with two interfaces", "formula": "Ga120B25H18N129O83Si25", "method": "Quenched from the melt with the learned potential PET-MAD, and partly relaxed in r²SCAN with the channel's inner planes held. The barriers use this stack's line-up, HSE06 edges for the channel, and dielectric-dependent PBE0 edges for the vibrating glass. The channel is two mirrored halves, whose backs are capped with hydrogen and face each other across a gap.", "check_against_measurements": {"summary": "Barriers for holes were compared with 18 photoemission values from three groups, mostly of simple oxides on GaN. A change of insulator within one group's values was 0.63 eV off, against 1.03 eV for predicting no change, but among the metal oxides alone it was hardly better than predicting no change. Barriers for electrons failed the same check (1.6 eV off, no better than no change), and oxynitrides, the interface's own dipole and the other properties are unchecked.", "properties": {"barrier for holes": {"bar": "missed, with an error in a change of 0.63 eV, where 0.5 was allowed and predicting no change gives 1.03", "least_change_taken_as_resolved": "0.65 eV"}}, "failed": {"barrier for electrons": "an error in a change of 1.63 eV, against a bar of 0.50 and 1.60 for predicting no change"}}, "caveats": ["The hybrid's gaps of these glasses can miss those of real films by about 2 eV either way. Silica's is 9.9 eV against a measured 8.9 (Afanas'ev and Stesmans, 2000), and MgO's barriers on GaN are 2.3 eV for holes and 0.1 for electrons, against a measured 1.2 and 2.8 (Supardan and colleagues, 2019)."], "caution": "Some of these results are doubtful; see the notes after them.", "against_photoemission": "This very pair wasn't compared. In the check's SiO₂ on GaN, the barrier for holes is within 0.1 eV of the median of 2 series of measurements (whose values span 1.2 eV). Nitrogen moves the valence edge, and this design may miss by another amount.", "quench_ps": 13.8, "barriers_ev": {"electrons": null, "holes": null}, "r2scan_gap_at_one_k_point_ev": 0.055, "largest_force_left_ev_angstrom": 0.134, "structure_from_learned_potential": {"lattice_angstrom": [[9.567, 5.524, 0.0], [-9.567, 5.524, 0.0], [0.0, 0.0, 48.294]], "sites_fractional": [["Ga", 0.0017, 0.4985, 0.5788], ["Ga", 0.1568, 0.8209, 0.5822], ["Ga", 0.0031, 0.0004, 0.5802], ["Ga", 0.1631, 0.3342, 0.5794], ["Ga", 0.333, 0.67, 0.5794], ["Ga", 0.3324, 0.1672, 0.5807], ["Ga", 0.5026, 0.5045, 0.5752], ["Ga", 0.6646, 0.8307, 0.5766], ["Ga", 0.4945, 0.0036, 0.5784], ["Ga", 0.6659, 0.3354, 0.5808], ["Ga", 0.8251, 0.6604, 0.5812], ["Ga", 0.8195, 0.1581, 0.5808], ["N", 0.1661, 0.6639, 0.5664], ["N", 0.3226, 0.9927, 0.5683], ["N", 0.1667, 0.1684, 0.5679], ["N", 0.3329, 0.5019, 0.5678], ["N", 0.5023, 0.8396, 0.5669], ["N", 0.4986, 0.3349, 0.5672], ["N", 0.6671, 0.6685, 0.5647], ["N", 0.8348, 0.9986, 0.5681], ["N", 0.6615, 0.168, 0.5664], ["N", 0.8343, 0.4995, 0.5684], ["N", 0.9937, 0.8289, 0.5689], ["N", 0.9897, 0.325, 0.5677], ["Ga", 0.1666, 0.667, 0.5264], ["Ga", 0.3312, 0.9983, 0.5271], ["Ga", 0.167, 0.1668, 0.5269], ["Ga", 0.3326, 0.5004, 0.5263], ["Ga", 0.5002, 0.8344, 0.5261], ["Ga", 0.5, 0.3324, 0.5264], ["Ga", 0.6679, 0.6674, 0.525], ["Ga", 0.8346, 0.0008, 0.5267], ["Ga", 0.6666, 0.1672, 0.5264], ["Ga", 0.8333, 0.4999, 0.5271], ["Ga", 0.9993, 0.8325, 0.5275], ["Ga", 0.998, 0.332, 0.5268], ["N", 0.0, 0.5, 0.5139], ["N", 0.1667, 0.8333, 0.5139], ["N", 0.0, 0.0, 0.5139], ["N", 0.1667, 0.3333, 0.5139], ["N", 0.3333, 0.6667, 0.5139], ["N", 0.3333, 0.1667, 0.5139], ["N", 0.5, 0.5, 0.5139], ["N", 0.6667, 0.8333, 0.5139], ["N", 0.5, 0.0, 0.5139], ["N", 0.6667, 0.3333, 0.5139], ["N", 0.8333, 0.6667, 0.5139], ["N", 0.8333, 0.1667, 0.5139], ["Ga", 0.0, 0.5, 0.4734], ["Ga", 0.1667, 0.8333, 0.4734], ["Ga", 0.0, 0.0, 0.4734], ["Ga", 0.1667, 0.3333, 0.4734], ["Ga", 0.3333, 0.6667, 0.4734], ["Ga", 0.3333, 0.1667, 0.4734], ["Ga", 0.5, 0.5, 0.4734], ["Ga", 0.6667, 0.8333, 0.4734], ["Ga", 0.5, 0.0, 0.4734], ["Ga", 0.6667, 0.3333, 0.4734], ["Ga", 0.8333, 0.6667, 0.4734], ["Ga", 0.8333, 0.1667, 0.4734], ["N", 0.1667, 0.6667, 0.4602], ["N", 0.3333, 1.0, 0.4602], ["N", 0.1667, 0.1667, 0.4602], ["N", 0.3333, 0.5, 0.4602], ["N", 0.5, 0.8333, 0.4602], ["N", 0.5, 0.3333, 0.4602], ["N", 0.6667, 0.6667, 0.4602], ["N", 0.8333, 1.0, 0.4602], ["N", 0.6667, 0.1667, 0.4602], ["N", 0.8333, 0.5, 0.4602], ["N", 0.0, 0.8333, 0.4602], ["N", 1.0, 0.3333, 0.4602], ["Ga", 0.1667, 0.6667, 0.4196], ["Ga", 0.3333, 1.0, 0.4196], ["Ga", 0.1667, 0.1667, 0.4196], ["Ga", 0.3333, 0.5, 0.4196], ["Ga", 0.5, 0.8333, 0.4196], ["Ga", 0.5, 0.3333, 0.4196], ["Ga", 0.6667, 0.6667, 0.4196], ["Ga", 0.8333, 1.0, 0.4196], ["Ga", 0.6667, 0.1667, 0.4196], ["Ga", 0.8333, 0.5, 0.4196], ["Ga", 0.0, 0.8333, 0.4196], ["Ga", 1.0, 0.3333, 0.4196], ["N", 0.0, 0.5, 0.4064], ["N", 0.1667, 0.8333, 0.4064], ["N", 0.0, 0.0, 0.4064], ["N", 0.1667, 0.3333, 0.4064], ["N", 0.3333, 0.6667, 0.4064], ["N", 0.3333, 0.1667, 0.4064], ["N", 0.5, 0.5, 0.4064], ["N", 0.6667, 0.8333, 0.4064], ["N", 0.5, 0.0, 0.4064], ["N", 0.6667, 0.3333, 0.4064], ["N", 0.8333, 0.6667, 0.4064], ["N", 0.8333, 0.1667, 0.4064], ["Ga", 0.0, 0.5, 0.3659], ["Ga", 0.1667, 0.8333, 0.3659], ["Ga", 0.0, 0.0, 0.3659], ["Ga", 0.1667, 0.3333, 0.3659], ["Ga", 0.3333, 0.6667, 0.3659], ["Ga", 0.3333, 0.1667, 0.3659], ["Ga", 0.5, 0.5, 0.3659], ["Ga", 0.6667, 0.8333, 0.3659], ["Ga", 0.5, 0.0, 0.3659], ["Ga", 0.6667, 0.3333, 0.3659], ["Ga", 0.8333, 0.6667, 0.3659], ["Ga", 0.8333, 0.1667, 0.3659], ["N", 0.1667, 0.6667, 0.3526], ["N", 0.3333, 1.0, 0.3526], ["N", 0.1667, 0.1667, 0.3526], ["N", 0.3333, 0.5, 0.3526], ["N", 0.5, 0.8333, 0.3526], ["N", 0.5, 0.3333, 0.3526], ["N", 0.6667, 0.6667, 0.3526], ["N", 0.8333, 1.0, 0.3526], ["N", 0.6667, 0.1667, 0.3526], ["N", 0.8333, 0.5, 0.3526], ["N", 0.0, 0.8333, 0.3526], ["N", 1.0, 0.3333, 0.3526], ["H", 0.3333, 1.0, 0.3315], ["H", 0.1667, 0.1667, 0.3315], ["H", 0.3333, 0.5, 0.3315], ["H", 0.5, 0.8333, 0.3315], ["H", 0.6667, 0.6667, 0.3315], ["H", 0.6667, 0.1667, 0.3315], ["H", 0.8333, 0.5, 0.3315], ["H", 0.0, 0.8333, 0.3315], ["H", 1.0, 0.3333, 0.3315], ["Ga", 0.9964, 0.4915, 0.0014], ["Ga", 0.1618, 0.8283, 0.0009], ["Ga", 0.994, 0.9956, 0.0023], ["Ga", 0.1768, 0.3341, 0.999], ["Ga", 0.3458, 0.6755, 0.9973], ["Ga", 0.3289, 0.156, 0.0022], ["Ga", 0.5044, 0.5028, 0.9995], ["Ga", 0.6651, 0.8325, 0.0008], ["Ga", 0.5037, 0.999, 0.0005], ["Ga", 0.6649, 0.33, 0.0014], ["Ga", 0.8374, 0.66, 0.9998], ["Ga", 0.8392, 0.1651, 0.0014], ["N", 0.1673, 0.6628, 0.0099], ["N", 0.3309, 0.9919, 0.0134], ["N", 0.1664, 0.1624, 0.0128], ["N", 0.3368, 0.5042, 0.0121], ["N", 0.501, 0.8357, 0.015], ["N", 0.4941, 0.3274, 0.012], ["N", 0.6738, 0.6673, 0.0128], ["N", 0.8316, 0.9982, 0.0146], ["N", 0.6724, 0.1668, 0.0129], ["N", 0.8334, 0.4942, 0.0154], ["N", 0.9995, 0.8314, 0.0132], ["N", 0.0087, 0.3318, 0.0129], ["Ga", 0.1677, 0.6659, 0.0531], ["Ga", 0.3335, 0.9986, 0.0543], ["Ga", 0.1666, 0.1668, 0.0541], ["Ga", 0.3339, 0.5013, 0.0531], ["Ga", 0.5, 0.8334, 0.0543], ["Ga", 0.4996, 0.3335, 0.0538], ["Ga", 0.6681, 0.6671, 0.0535], ["Ga", 0.8322, 0.9994, 0.0546], ["Ga", 0.6677, 0.1667, 0.0539], ["Ga", 0.8334, 0.4998, 0.0548], ["Ga", 0.9993, 0.8325, 0.0542], ["Ga", 0.0015, 0.3331, 0.0539], ["N", 0.0, 0.5, 0.067], ["N", 0.1667, 0.8333, 0.067], ["N", 0.0, 0.0, 0.067], ["N", 0.1667, 0.3333, 0.067], ["N", 0.3333, 0.6667, 0.067], ["N", 0.3333, 0.1667, 0.067], ["N", 0.5, 0.5, 0.067], ["N", 0.6667, 0.8333, 0.067], ["N", 0.5, 0.0, 0.067], ["N", 0.6667, 0.3333, 0.067], ["N", 0.8333, 0.6667, 0.067], ["N", 0.8333, 0.1667, 0.067], ["Ga", 0.0, 0.5, 0.1076], ["Ga", 0.1667, 0.8333, 0.1076], ["Ga", 0.0, 0.0, 0.1076], ["Ga", 0.1667, 0.3333, 0.1076], ["Ga", 0.3333, 0.6667, 0.1076], ["Ga", 0.3333, 0.1667, 0.1076], ["Ga", 0.5, 0.5, 0.1076], ["Ga", 0.6667, 0.8333, 0.1076], ["Ga", 0.5, 0.0, 0.1076], ["Ga", 0.6667, 0.3333, 0.1076], ["Ga", 0.8333, 0.6667, 0.1076], ["Ga", 0.8333, 0.1667, 0.1076], ["N", 0.1667, 0.6667, 0.1208], ["N", 0.3333, 1.0, 0.1208], ["N", 0.1667, 0.1667, 0.1208], ["N", 0.3333, 0.5, 0.1208], ["N", 0.5, 0.8333, 0.1208], ["N", 0.5, 0.3333, 0.1208], ["N", 0.6667, 0.6667, 0.1208], ["N", 0.8333, 1.0, 0.1208], ["N", 0.6667, 0.1667, 0.1208], ["N", 0.8333, 0.5, 0.1208], ["N", 0.0, 0.8333, 0.1208], ["N", 1.0, 0.3333, 0.1208], ["Ga", 0.1667, 0.6667, 0.1613], ["Ga", 0.3333, 1.0, 0.1613], ["Ga", 0.1667, 0.1667, 0.1613], ["Ga", 0.3333, 0.5, 0.1613], ["Ga", 0.5, 0.8333, 0.1613], ["Ga", 0.5, 0.3333, 0.1613], ["Ga", 0.6667, 0.6667, 0.1613], ["Ga", 0.8333, 1.0, 0.1613], ["Ga", 0.6667, 0.1667, 0.1613], ["Ga", 0.8333, 0.5, 0.1613], ["Ga", 0.0, 0.8333, 0.1613], ["Ga", 1.0, 0.3333, 0.1613], ["N", 0.0, 0.5, 0.1746], ["N", 0.1667, 0.8333, 0.1746], ["N", 0.0, 0.0, 0.1746], ["N", 0.1667, 0.3333, 0.1746], ["N", 0.3333, 0.6667, 0.1746], ["N", 0.3333, 0.1667, 0.1746], ["N", 0.5, 0.5, 0.1746], ["N", 0.6667, 0.8333, 0.1746], ["N", 0.5, 0.0, 0.1746], ["N", 0.6667, 0.3333, 0.1746], ["N", 0.8333, 0.6667, 0.1746], ["N", 0.8333, 0.1667, 0.1746], ["Ga", 0.0, 0.5, 0.2151], ["Ga", 0.1667, 0.8333, 0.2151], ["Ga", 0.0, 0.0, 0.2151], ["Ga", 0.1667, 0.3333, 0.2151], ["Ga", 0.3333, 0.6667, 0.2151], ["Ga", 0.3333, 0.1667, 0.2151], ["Ga", 0.5, 0.5, 0.2151], ["Ga", 0.6667, 0.8333, 0.2151], ["Ga", 0.5, 0.0, 0.2151], ["Ga", 0.6667, 0.3333, 0.2151], ["Ga", 0.8333, 0.6667, 0.2151], ["Ga", 0.8333, 0.1667, 0.2151], ["N", 0.1667, 0.6667, 0.2284], ["N", 0.3333, 1.0, 0.2284], ["N", 0.1667, 0.1667, 0.2284], ["N", 0.3333, 0.5, 0.2284], ["N", 0.5, 0.8333, 0.2284], ["N", 0.5, 0.3333, 0.2284], ["N", 0.6667, 0.6667, 0.2284], ["N", 0.8333, 1.0, 0.2284], ["N", 0.6667, 0.1667, 0.2284], ["N", 0.8333, 0.5, 0.2284], ["N", 0.0, 0.8333, 0.2284], ["N", 1.0, 0.3333, 0.2284], ["H", 0.3333, 1.0, 0.2495], ["H", 0.1667, 0.1667, 0.2495], ["H", 0.3333, 0.5, 0.2495], ["H", 0.5, 0.8333, 0.2495], ["H", 0.6667, 0.6667, 0.2495], ["H", 0.6667, 0.1667, 0.2495], ["H", 0.8333, 0.5, 0.2495], ["H", 0.0, 0.8333, 0.2495], ["H", 1.0, 0.3333, 0.2495], ["O", 0.2859, 0.8005, 0.8416], ["Si", 0.5746, 0.3045, 0.6899], ["Si", 0.2474, 0.3121, 0.6831], ["N", 0.1384, 0.3763, 0.6907], ["O", 0.4806, 0.2546, 0.7169], ["Si", 0.497, 0.5931, 0.6824], ["B", 0.8123, 0.5747, 0.8534], ["B", 0.1893, 0.9729, 0.9451], ["O", 0.5371, 0.5666, 0.8445], ["O", 0.3968, 0.6537, 0.6718], ["O", 0.925, 0.3732, 0.8781], ["O", 0.9771, 0.4219, 0.8243], ["N", 0.777, 0.3062, 0.7948], ["Si", 0.6876, 0.6948, 0.6319], ["O", 0.0205, 0.1403, 0.9246], ["Si", 0.1555, 0.3191, 0.9316], ["O", 0.409, 0.2492, 0.8802], ["B", 0.3155, 0.8127, 0.8142], ["Si", 0.1551, 0.3486, 0.7261], ["O", 0.5379, 0.7344, 0.7626], ["O", 0.3775, 0.748, 0.8809], ["N", 0.3487, 0.1601, 0.6195], ["B", 0.2761, 0.6531, 0.6806], ["O", 0.9616, 0.7217, 0.9167], ["Si", 0.5518, 0.5564, 0.932], ["B", 0.0767, 0.8895, 0.6762], ["O", 0.9061, 0.1821, 0.9622], ["O", 0.8628, 0.1736, 0.6948], ["O", 0.8181, 0.1765, 0.8313], ["B", 0.9533, 0.0957, 0.9521], ["O", 0.556, 0.6976, 0.6144], ["O", 0.2116, 0.3135, 0.9616], ["B", 0.2795, 0.7083, 0.8611], ["O", 0.4751, 0.1441, 0.9227], ["O", 0.9458, 0.6008, 0.858], ["Si", 0.4561, 0.8145, 0.7711], ["O", 0.5167, 0.5502, 0.9636], ["O", 0.1891, 0.654, 0.6606], ["O", 0.5039, 0.1887, 0.6653], ["O", 0.6366, 0.6636, 0.6632], ["O", 0.0938, 0.7542, 0.6175], ["B", 0.9829, 0.7236, 0.9448], ["Si", 0.6663, 0.3354, 0.817], ["Si", 0.8539, 0.1393, 0.7279], ["O", 0.9974, 0.9474, 0.7412], ["O", 0.5442, 0.8558, 0.9226], ["O", 0.2336, 0.4992, 0.7414], ["O", 0.1704, 0.5734, 0.8611], ["O", 0.6789, 0.3366, 0.8925], ["O", 0.9057, 0.9014, 0.8962], ["O", 0.803, 0.9768, 0.733], ["B", 0.9415, 0.915, 0.6375], ["O", 0.7516, 0.0863, 0.6161], ["O", 0.8155, 0.8533, 0.6241], ["O", 0.9195, 0.5829, 0.6549], ["O", 0.1312, 0.1261, 0.876], ["O", 0.9155, 0.4169, 0.9633], ["O", 0.711, 0.6785, 0.9244], ["O", 0.6637, 0.1622, 0.7885], ["Si", 0.3315, 0.1978, 0.7342], ["O", 0.3948, 0.4471, 0.8061], ["Si", 0.4968, 0.7416, 0.8985], ["O", 0.4508, 0.5927, 0.9133], ["N", 0.7591, 0.6475, 0.8701], ["B", 0.7108, 0.1621, 0.8484], ["O", 0.7234, 0.5944, 0.6143], ["O", 0.7083, 0.1254, 0.8756], ["O", 0.5171, 0.0542, 0.9639], ["O", 0.5316, 0.6162, 0.7147], ["Si", 0.8323, 0.7322, 0.9015], ["O", 0.5746, 0.8868, 0.64], ["O", 0.0549, 0.0131, 0.6208], ["O", 0.6242, 0.2124, 0.8402], ["O", 0.1603, 0.0063, 0.9201], ["O", 0.955, 0.8813, 0.6631], ["Si", 0.2786, 0.2763, 0.8777], ["Si", 0.0516, 0.0353, 0.903], ["Si", 0.5049, 0.1852, 0.6316], ["Si", 0.6022, 0.655, 0.7456], ["O", 0.6495, 0.8702, 0.9649], ["O", 0.2525, 0.3425, 0.9056], ["B", 0.8545, 0.4908, 0.677], ["Si", 0.463, 0.3918, 0.7832], ["O", 0.64, 0.3123, 0.618], ["Si", 0.7805, 0.2691, 0.894], ["O", 0.0459, 0.5001, 0.618], ["O", 0.2566, 0.6686, 0.7077], ["O", 0.3931, 0.7415, 0.9614], ["N", 0.2459, 0.2657, 0.7168], ["B", 0.6238, 0.0121, 0.6266], ["O", 0.1887, 0.1962, 0.6593], ["O", 0.3084, 0.0696, 0.9595], ["O", 0.6845, 0.3827, 0.9643], ["O", 0.5148, 0.0432, 0.6199], ["O", 0.0072, 0.2474, 0.7409], ["O", 0.1463, 0.3501, 0.6166], ["O", 0.4097, 0.4261, 0.6745], ["B", 0.8672, 0.2974, 0.8159], ["O", 0.4342, 0.8148, 0.8046], ["O", 0.5439, 0.9729, 0.7594], ["O", 0.7367, 0.4859, 0.8322], ["B", 0.8211, 0.4718, 0.9613], ["Si", 0.2082, 0.0878, 0.6403], ["O", 0.0585, 0.3871, 0.9316], ["B", 0.0558, 0.3816, 0.6279], ["O", 0.2588, 0.032, 0.7355], ["B", 0.5267, 0.8212, 0.9509], ["O", 0.2248, 0.822, 0.7962], ["O", 0.969, 0.9969, 0.9639], ["B", 0.9226, 0.3155, 0.9438], ["N", 0.7165, 0.4438, 0.685], ["B", 0.2026, 0.7778, 0.769], ["B", 0.259, 0.6319, 0.7345], ["O", 0.3589, 0.7281, 0.6158], ["B", 0.8587, 0.8921, 0.739], ["O", 0.6173, 0.7574, 0.8762], ["B", 0.4132, 0.4632, 0.8343], ["O", 0.742, 0.1738, 0.7418], ["O", 0.3041, 0.3722, 0.8509], ["O", 0.5278, 0.4081, 0.9217], ["O", 0.7686, 0.7518, 0.7423], ["O", 0.5662, 0.5142, 0.7621], ["Si", 0.0676, 0.6356, 0.6398], ["O", 0.9343, 0.4408, 0.6899], ["O", 0.112, 0.8396, 0.9565], ["Si", 0.0059, 0.4933, 0.8553], ["N", 0.8895, 0.623, 0.9635], ["Si", 0.5241, 0.2841, 0.9045], ["Si", 0.1034, 0.8893, 0.7318], ["B", 0.652, 0.1049, 0.763], ["O", 0.9632, 0.3044, 0.6477], ["O", 0.0978, 0.7796, 0.755], ["B", 0.4844, 0.7658, 0.626], ["N", 0.2936, 0.733, 0.7565], ["O", 0.8097, 0.252, 0.9256], ["O", 0.5381, 0.3209, 0.7997], ["N", 0.0693, 0.8256, 0.7005], ["Si", 0.9719, 0.324, 0.681], ["B", 0.4432, 0.0919, 0.9486], ["O", 0.198, 0.9652, 0.6595], ["O", 0.3494, 0.2646, 0.7646], ["B", 0.6331, 0.655, 0.8634]]}, "structure_after_r2scan": {"lattice_angstrom": [[9.567, 5.524, 0.0], [-9.567, 5.524, 0.0], [0.0, 0.0, 48.294]], "sites_fractional": [["Ga", 0.0023, 0.5005, 0.5794], ["Ga", 0.1588, 0.8236, 0.5828], ["Ga", 0.0034, 0.0018, 0.581], ["Ga", 0.1641, 0.3368, 0.58], ["Ga", 0.3345, 0.6711, 0.5803], ["Ga", 0.3339, 0.1693, 0.5811], ["Ga", 0.4977, 0.498, 0.5814], ["Ga", 0.663, 0.8273, 0.5775], ["Ga", 0.4953, 0.0049, 0.5787], ["Ga", 0.6659, 0.3361, 0.5804], ["Ga", 0.8251, 0.6626, 0.5817], ["Ga", 0.8204, 0.1588, 0.5812], ["N", 0.1668, 0.6658, 0.567], ["N", 0.3234, 0.9939, 0.5686], ["N", 0.1665, 0.1694, 0.5683], ["N", 0.3312, 0.5031, 0.5677], ["N", 0.5027, 0.8407, 0.567], ["N", 0.4986, 0.332, 0.5667], ["N", 0.6636, 0.664, 0.5657], ["N", 0.834, 0.998, 0.5686], ["N", 0.6628, 0.1682, 0.5665], ["N", 0.8355, 0.502, 0.5686], ["N", 0.9954, 0.8312, 0.5693], ["N", 0.9895, 0.3267, 0.5681], ["Ga", 0.1672, 0.6671, 0.5269], ["Ga", 0.3313, 0.999, 0.5274], ["Ga", 0.1672, 0.1673, 0.5273], ["Ga", 0.3338, 0.5007, 0.5271], ["Ga", 0.5001, 0.8343, 0.5264], ["Ga", 0.4998, 0.3334, 0.5268], ["Ga", 0.6662, 0.6654, 0.5262], ["Ga", 0.8342, 0.0003, 0.5272], ["Ga", 0.6665, 0.1674, 0.5266], ["Ga", 0.8334, 0.5004, 0.5273], ["Ga", 0.9992, 0.8326, 0.5278], ["Ga", 0.9984, 0.3324, 0.5272], ["N", 0.0, 0.5, 0.5139], ["N", 0.1667, 0.8333, 0.5139], ["N", 0.0, 0.0, 0.5139], ["N", 0.1667, 0.3333, 0.5139], ["N", 0.3333, 0.6667, 0.5139], ["N", 0.3333, 0.1667, 0.5139], ["N", 0.5, 0.5, 0.5139], ["N", 0.6667, 0.8333, 0.5139], ["N", 0.5, 0.0, 0.5139], ["N", 0.6667, 0.3333, 0.5139], ["N", 0.8333, 0.6667, 0.5139], ["N", 0.8333, 0.1667, 0.5139], ["Ga", 0.0, 0.5, 0.4734], ["Ga", 0.1667, 0.8333, 0.4734], ["Ga", 0.0, 0.0, 0.4734], ["Ga", 0.1667, 0.3333, 0.4734], ["Ga", 0.3333, 0.6667, 0.4734], ["Ga", 0.3333, 0.1667, 0.4734], ["Ga", 0.5, 0.5, 0.4734], ["Ga", 0.6667, 0.8333, 0.4734], ["Ga", 0.5, 0.0, 0.4734], ["Ga", 0.6667, 0.3333, 0.4734], ["Ga", 0.8333, 0.6667, 0.4734], ["Ga", 0.8333, 0.1667, 0.4734], ["N", 0.1667, 0.6667, 0.4602], ["N", 0.3333, 1.0, 0.4602], ["N", 0.1667, 0.1667, 0.4602], ["N", 0.3333, 0.5, 0.4602], ["N", 0.5, 0.8333, 0.4602], ["N", 0.5, 0.3333, 0.4602], ["N", 0.6667, 0.6667, 0.4602], ["N", 0.8333, 1.0, 0.4602], ["N", 0.6667, 0.1667, 0.4602], ["N", 0.8333, 0.5, 0.4602], ["N", 0.0, 0.8333, 0.4602], ["N", 1.0, 0.3333, 0.4602], ["Ga", 0.1667, 0.6667, 0.4196], ["Ga", 0.3333, 1.0, 0.4196], ["Ga", 0.1667, 0.1667, 0.4196], ["Ga", 0.3333, 0.5, 0.4196], ["Ga", 0.5, 0.8333, 0.4196], ["Ga", 0.5, 0.3333, 0.4196], ["Ga", 0.6667, 0.6667, 0.4196], ["Ga", 0.8333, 1.0, 0.4196], ["Ga", 0.6667, 0.1667, 0.4196], ["Ga", 0.8333, 0.5, 0.4196], ["Ga", 0.0, 0.8333, 0.4196], ["Ga", 1.0, 0.3333, 0.4196], ["N", 0.0, 0.5, 0.4064], ["N", 0.1667, 0.8333, 0.4064], ["N", 0.0, 0.0, 0.4064], ["N", 0.1667, 0.3333, 0.4064], ["N", 0.3333, 0.6667, 0.4064], ["N", 0.3333, 0.1667, 0.4064], ["N", 0.5, 0.5, 0.4064], ["N", 0.6667, 0.8333, 0.4064], ["N", 0.5, 0.0, 0.4064], ["N", 0.6667, 0.3333, 0.4064], ["N", 0.8333, 0.6667, 0.4064], ["N", 0.8333, 0.1667, 0.4064], ["Ga", 0.0, 0.5, 0.3659], ["Ga", 0.1667, 0.8333, 0.3659], ["Ga", 0.0, 0.0, 0.3659], ["Ga", 0.1667, 0.3333, 0.3659], ["Ga", 0.3333, 0.6667, 0.3659], ["Ga", 0.3333, 0.1667, 0.3659], ["Ga", 0.5, 0.5, 0.3659], ["Ga", 0.6667, 0.8333, 0.3659], ["Ga", 0.5, 0.0, 0.3659], ["Ga", 0.6667, 0.3333, 0.3659], ["Ga", 0.8333, 0.6667, 0.3659], ["Ga", 0.8333, 0.1667, 0.3659], ["N", 0.1667, 0.6667, 0.3526], ["N", 0.3333, 1.0, 0.3526], ["N", 0.1667, 0.1667, 0.3526], ["N", 0.3333, 0.5, 0.3526], ["N", 0.5, 0.8333, 0.3526], ["N", 0.5, 0.3333, 0.3526], ["N", 0.6667, 0.6667, 0.3526], ["N", 0.8333, 1.0, 0.3526], ["N", 0.6667, 0.1667, 0.3526], ["N", 0.8333, 0.5, 0.3526], ["N", 0.0, 0.8333, 0.3526], ["N", 1.0, 0.3333, 0.3526], ["H", 0.3333, 1.0, 0.3315], ["H", 0.1667, 0.1667, 0.3315], ["H", 0.3333, 0.5, 0.3315], ["H", 0.5, 0.8333, 0.3315], ["H", 0.6667, 0.6667, 0.3315], ["H", 0.6667, 0.1667, 0.3315], ["H", 0.8333, 0.5, 0.3315], ["H", 0.0, 0.8333, 0.3315], ["H", 1.0, 0.3333, 0.3315], ["Ga", 0.9976, 0.4946, 0.0017], ["Ga", 0.1635, 0.8314, 0.0011], ["Ga", 0.9948, 0.9987, 0.0026], ["Ga", 0.1773, 0.3369, 0.9989], ["Ga", 0.3466, 0.6773, 0.9974], ["Ga", 0.3301, 0.1592, 0.0017], ["Ga", 0.5054, 0.505, 0.9995], ["Ga", 0.6658, 0.8346, 0.001], ["Ga", 0.5038, 0.0009, 0.0009], ["Ga", 0.6663, 0.3334, 0.0015], ["Ga", 0.8398, 0.6632, 0.0003], ["Ga", 0.8394, 0.1673, 0.0016], ["N", 0.1688, 0.6655, 0.0101], ["N", 0.3318, 0.9948, 0.0136], ["N", 0.1674, 0.1656, 0.0128], ["N", 0.3377, 0.506, 0.0121], ["N", 0.5017, 0.8375, 0.0151], ["N", 0.4956, 0.3302, 0.0121], ["N", 0.6749, 0.6695, 0.0129], ["N", 0.8319, 0.0004, 0.0148], ["N", 0.6728, 0.1693, 0.013], ["N", 0.8347, 0.4968, 0.0158], ["N", 0.0012, 0.8349, 0.0135], ["N", 0.009, 0.3339, 0.0131], ["Ga", 0.168, 0.6664, 0.0532], ["Ga", 0.3335, 0.9991, 0.0544], ["Ga", 0.1668, 0.1672, 0.054], ["Ga", 0.3338, 0.5015, 0.0531], ["Ga", 0.4999, 0.8336, 0.0545], ["Ga", 0.4995, 0.3337, 0.0538], ["Ga", 0.6681, 0.6674, 0.0536], ["Ga", 0.8322, 0.9996, 0.0547], ["Ga", 0.6677, 0.1671, 0.054], ["Ga", 0.8334, 0.4999, 0.0551], ["Ga", 0.9995, 0.8329, 0.0543], ["Ga", 0.0017, 0.3333, 0.054], ["N", 0.0, 0.5, 0.067], ["N", 0.1667, 0.8333, 0.067], ["N", 0.0, 0.0, 0.067], ["N", 0.1667, 0.3333, 0.067], ["N", 0.3333, 0.6667, 0.067], ["N", 0.3333, 0.1667, 0.067], ["N", 0.5, 0.5, 0.067], ["N", 0.6667, 0.8333, 0.067], ["N", 0.5, 0.0, 0.067], ["N", 0.6667, 0.3333, 0.067], ["N", 0.8333, 0.6667, 0.067], ["N", 0.8333, 0.1667, 0.067], ["Ga", 0.0, 0.5, 0.1076], ["Ga", 0.1667, 0.8333, 0.1076], ["Ga", 0.0, 0.0, 0.1076], ["Ga", 0.1667, 0.3333, 0.1076], ["Ga", 0.3333, 0.6667, 0.1076], ["Ga", 0.3333, 0.1667, 0.1076], ["Ga", 0.5, 0.5, 0.1076], ["Ga", 0.6667, 0.8333, 0.1076], ["Ga", 0.5, 0.0, 0.1076], ["Ga", 0.6667, 0.3333, 0.1076], ["Ga", 0.8333, 0.6667, 0.1076], ["Ga", 0.8333, 0.1667, 0.1076], ["N", 0.1667, 0.6667, 0.1208], ["N", 0.3333, 1.0, 0.1208], ["N", 0.1667, 0.1667, 0.1208], ["N", 0.3333, 0.5, 0.1208], ["N", 0.5, 0.8333, 0.1208], ["N", 0.5, 0.3333, 0.1208], ["N", 0.6667, 0.6667, 0.1208], ["N", 0.8333, 1.0, 0.1208], ["N", 0.6667, 0.1667, 0.1208], ["N", 0.8333, 0.5, 0.1208], ["N", 0.0, 0.8333, 0.1208], ["N", 1.0, 0.3333, 0.1208], ["Ga", 0.1667, 0.6667, 0.1613], ["Ga", 0.3333, 1.0, 0.1613], ["Ga", 0.1667, 0.1667, 0.1613], ["Ga", 0.3333, 0.5, 0.1613], ["Ga", 0.5, 0.8333, 0.1613], ["Ga", 0.5, 0.3333, 0.1613], ["Ga", 0.6667, 0.6667, 0.1613], ["Ga", 0.8333, 1.0, 0.1613], ["Ga", 0.6667, 0.1667, 0.1613], ["Ga", 0.8333, 0.5, 0.1613], ["Ga", 0.0, 0.8333, 0.1613], ["Ga", 1.0, 0.3333, 0.1613], ["N", 0.0, 0.5, 0.1746], ["N", 0.1667, 0.8333, 0.1746], ["N", 0.0, 0.0, 0.1746], ["N", 0.1667, 0.3333, 0.1746], ["N", 0.3333, 0.6667, 0.1746], ["N", 0.3333, 0.1667, 0.1746], ["N", 0.5, 0.5, 0.1746], ["N", 0.6667, 0.8333, 0.1746], ["N", 0.5, 0.0, 0.1746], ["N", 0.6667, 0.3333, 0.1746], ["N", 0.8333, 0.6667, 0.1746], ["N", 0.8333, 0.1667, 0.1746], ["Ga", 0.0, 0.5, 0.2151], ["Ga", 0.1667, 0.8333, 0.2151], ["Ga", 0.0, 0.0, 0.2151], ["Ga", 0.1667, 0.3333, 0.2151], ["Ga", 0.3333, 0.6667, 0.2151], ["Ga", 0.3333, 0.1667, 0.2151], ["Ga", 0.5, 0.5, 0.2151], ["Ga", 0.6667, 0.8333, 0.2151], ["Ga", 0.5, 0.0, 0.2151], ["Ga", 0.6667, 0.3333, 0.2151], ["Ga", 0.8333, 0.6667, 0.2151], ["Ga", 0.8333, 0.1667, 0.2151], ["N", 0.1667, 0.6667, 0.2284], ["N", 0.3333, 1.0, 0.2284], ["N", 0.1667, 0.1667, 0.2284], ["N", 0.3333, 0.5, 0.2284], ["N", 0.5, 0.8333, 0.2284], ["N", 0.5, 0.3333, 0.2284], ["N", 0.6667, 0.6667, 0.2284], ["N", 0.8333, 1.0, 0.2284], ["N", 0.6667, 0.1667, 0.2284], ["N", 0.8333, 0.5, 0.2284], ["N", 0.0, 0.8333, 0.2284], ["N", 1.0, 0.3333, 0.2284], ["H", 0.3333, 1.0, 0.2495], ["H", 0.1667, 0.1667, 0.2495], ["H", 0.3333, 0.5, 0.2495], ["H", 0.5, 0.8333, 0.2495], ["H", 0.6667, 0.6667, 0.2495], ["H", 0.6667, 0.1667, 0.2495], ["H", 0.8333, 0.5, 0.2495], ["H", 0.0, 0.8333, 0.2495], ["H", 1.0, 0.3333, 0.2495], ["O", 0.2696, 0.7778, 0.8414], ["Si", 0.5858, 0.3187, 0.6899], ["Si", 0.2577, 0.325, 0.6842], ["N", 0.1467, 0.3868, 0.6921], ["O", 0.4906, 0.2663, 0.7169], ["Si", 0.5088, 0.6072, 0.6839], ["B", 0.8297, 0.5835, 0.8538], ["B", 0.1899, 0.9828, 0.9455], ["O", 0.5395, 0.5552, 0.8487], ["O", 0.4072, 0.6671, 0.6745], ["O", 0.9199, 0.3805, 0.881], ["O", 0.9952, 0.4247, 0.8283], ["N", 0.7988, 0.3094, 0.7974], ["Si", 0.7034, 0.7166, 0.6334], ["O", 0.0171, 0.1445, 0.9249], ["Si", 0.1517, 0.3233, 0.931], ["O", 0.4, 0.247, 0.881], ["B", 0.32, 0.812, 0.8152], ["Si", 0.1654, 0.3599, 0.7272], ["O", 0.5489, 0.7371, 0.7654], ["O", 0.3975, 0.759, 0.8785], ["N", 0.3545, 0.1678, 0.62], ["B", 0.284, 0.6638, 0.6822], ["O", 0.9692, 0.7256, 0.9174], ["Si", 0.5496, 0.5519, 0.9323], ["B", 0.0844, 0.9045, 0.6782], ["O", 0.9047, 0.1846, 0.9628], ["O", 0.8705, 0.1882, 0.6968], ["O", 0.8318, 0.1824, 0.8357], ["B", 0.952, 0.0994, 0.9523], ["O", 0.5746, 0.7221, 0.6153], ["O", 0.2099, 0.3197, 0.961], ["B", 0.2833, 0.7036, 0.8624], ["O", 0.4695, 0.1382, 0.9224], ["O", 0.963, 0.6117, 0.8592], ["Si", 0.4666, 0.8172, 0.7735], ["O", 0.5182, 0.5572, 0.9639], ["O", 0.1982, 0.661, 0.6616], ["O", 0.5162, 0.2033, 0.6653], ["O", 0.646, 0.6793, 0.6644], ["O", 0.1091, 0.7673, 0.619], ["B", 0.9899, 0.73, 0.9454], ["Si", 0.6856, 0.3433, 0.8175], ["Si", 0.8651, 0.1522, 0.7295], ["O", 0.0135, 0.9635, 0.7456], ["O", 0.5461, 0.8547, 0.9226], ["O", 0.2467, 0.5105, 0.7426], ["O", 0.176, 0.5717, 0.8682], ["O", 0.6714, 0.3397, 0.8944], ["O", 0.9023, 0.9009, 0.8992], ["O", 0.8194, 0.991, 0.7347], ["B", 0.9521, 0.9338, 0.6393], ["O", 0.7576, 0.0979, 0.6173], ["O", 0.8253, 0.8785, 0.6268], ["O", 0.9335, 0.5979, 0.6568], ["O", 0.1234, 0.1266, 0.8761], ["O", 0.9143, 0.419, 0.9644], ["O", 0.7123, 0.6634, 0.9246], ["O", 0.6842, 0.1632, 0.7922], ["Si", 0.3441, 0.21, 0.7346], ["O", 0.4172, 0.4554, 0.807], ["Si", 0.5063, 0.7441, 0.8979], ["O", 0.4551, 0.5941, 0.913], ["N", 0.773, 0.6524, 0.8705], ["B", 0.7183, 0.1677, 0.8505], ["O", 0.7505, 0.6224, 0.6171], ["O", 0.7063, 0.1287, 0.878], ["O", 0.5134, 0.0552, 0.9644], ["O", 0.5483, 0.6314, 0.7162], ["Si", 0.8371, 0.7312, 0.9023], ["O", 0.5766, 0.9008, 0.6418], ["O", 0.0651, 0.0251, 0.6221], ["O", 0.6367, 0.2221, 0.8416], ["O", 0.1611, 0.0175, 0.9209], ["O", 0.9645, 0.8988, 0.6648], ["Si", 0.2717, 0.2763, 0.8771], ["Si", 0.0478, 0.0385, 0.9034], ["Si", 0.5123, 0.1973, 0.6316], ["Si", 0.6189, 0.6671, 0.7468], ["O", 0.6505, 0.8728, 0.9651], ["O", 0.2451, 0.3472, 0.9044], ["B", 0.866, 0.5061, 0.6787], ["Si", 0.4846, 0.4023, 0.7834], ["O", 0.6462, 0.3251, 0.6179], ["Si", 0.7741, 0.2733, 0.8958], ["O", 0.0505, 0.5085, 0.6189], ["O", 0.2604, 0.6783, 0.7092], ["O", 0.3945, 0.7439, 0.9616], ["N", 0.2552, 0.2764, 0.718], ["B", 0.6295, 0.0246, 0.6276], ["O", 0.202, 0.2109, 0.6603], ["O", 0.3096, 0.08, 0.9601], ["O", 0.6875, 0.3944, 0.965], ["O", 0.521, 0.055, 0.62], ["O", 0.0181, 0.2618, 0.7425], ["O", 0.1406, 0.3493, 0.6172], ["O", 0.4209, 0.4401, 0.6765], ["B", 0.8845, 0.3014, 0.8194], ["O", 0.4389, 0.8111, 0.8071], ["O", 0.5576, 0.9774, 0.763], ["O", 0.7559, 0.4935, 0.8329], ["B", 0.8243, 0.4793, 0.9615], ["Si", 0.2172, 0.099, 0.6414], ["O", 0.054, 0.3903, 0.9318], ["B", 0.0564, 0.3877, 0.6289], ["O", 0.2728, 0.0449, 0.7373], ["B", 0.5279, 0.8221, 0.9508], ["O", 0.2432, 0.8402, 0.7968], ["O", 0.9703, 0.0023, 0.9643], ["B", 0.9195, 0.3197, 0.9444], ["N", 0.728, 0.4591, 0.6865], ["B", 0.2187, 0.7928, 0.7696], ["B", 0.2693, 0.6423, 0.7357], ["O", 0.3669, 0.733, 0.6166], ["B", 0.8756, 0.9077, 0.7413], ["O", 0.6307, 0.7588, 0.8772], ["B", 0.4214, 0.4618, 0.8351], ["O", 0.7514, 0.1805, 0.7446], ["O", 0.3026, 0.37, 0.8498], ["O", 0.5087, 0.3944, 0.9246], ["O", 0.7849, 0.7674, 0.7447], ["O", 0.5888, 0.5266, 0.7631], ["Si", 0.0781, 0.6462, 0.6408], ["O", 0.9442, 0.455, 0.6921], ["O", 0.1166, 0.8494, 0.957], ["Si", 0.0153, 0.4978, 0.8586], ["N", 0.8992, 0.6297, 0.9644], ["Si", 0.5138, 0.2805, 0.9053], ["Si", 0.1155, 0.904, 0.7335], ["B", 0.6662, 0.1089, 0.766], ["O", 0.9672, 0.3167, 0.6496], ["O", 0.1126, 0.7924, 0.756], ["B", 0.4941, 0.7807, 0.6269], ["N", 0.3065, 0.7421, 0.7582], ["O", 0.8029, 0.2557, 0.9274], ["O", 0.5601, 0.3301, 0.7995], ["N", 0.0739, 0.8424, 0.7026], ["Si", 0.9801, 0.338, 0.6827], ["B", 0.4413, 0.0933, 0.9488], ["O", 0.2064, 0.9791, 0.6616], ["O", 0.3676, 0.278, 0.7652], ["B", 0.6437, 0.6543, 0.8645]]}, "definitions": "The barrier for holes is the channel's valence edge less the insulator's, and that for electrons is the insulator's conduction edge less the channel's. By our own rule, the glass's valence edge passes over one filled level for every 20 anions, which in oxides usually puts it 0.2 to 0.7 eV under the highest, and with nitrogen can put it further. Its conduction edge passes over up to as many empty levels that are spread over fewer than ten atoms.", "notes_on_the_results": {"known_limit": "Against 12 measured cases on GaN and SiC, ten of this method's conduction edges were within about 0.8 eV, as often high as low. MgO's was about 3 eV too low, and that of an oxide of Al and Ti 1.5 eV too high. So a change in the barrier for electrons between insulators was no better than predicting none. ", "why_null": "Most of this design's stacks have no gap, so charge can cross their interfaces and pin the line-up. The mean barriers are left null, as are those of each stack with no gap."}, "run_times": ["r²SCAN and HSE06 on the channel's crystal (4 atoms): 11 s on 16 vCPUs (Intel Xeon).", "melt, quench and vibrations of the glass with PET-MAD, 6 runs (128 atoms): 2,780 to 3,045 s each on 4 vCPUs (AMD EPYC).", "r²SCAN relaxation of the glass in the DFT code, 6 runs (128 atoms): 94 to 428 s each on 16 vCPUs (AMD EPYC, Intel Xeon).", "levels of the glass in the DFT code, once with HSE06 and twice with dielectric-dependent PBE0, 6 runs (128 atoms): 265 to 539 s each on 16 vCPUs (AMD EPYC, Intel Xeon).", "melt and quench of the insulator on the channel with PET-MAD, 10 runs (310 atoms): 1,288 to 3,826 s each on 16 vCPUs (AMD EPYC).", "r²SCAN relaxation of the stack in the DFT code, 10 runs (400 atoms): 438 to 1,056 s each on 16 vCPUs (AMD EPYC, Intel Xeon)."]}